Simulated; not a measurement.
{"formula": "MgTi2O5", "space_group": "Cmcm", "property": "core-level shift in X-ray photoemission", "of": {"line": "O 1s", "reference": "IrO₂, in space group 136"}, "method": {"name": "r²SCAN without spin–orbit coupling, with a core electron taken out of one atom in a supercell of 80 atoms, and the valence electrons relaxed (ΔSCF). Our own script subtracts the reference crystal's result", "program": "VASP 6.6.1, with our DFT code and pydefect 0.10.1 for a charged supercell's images", "known_error": "In our tests on 16 lines of oxides with a gap, 11 shifts were 0.4 to 1.5 eV above the measured ones, by 1.1 on average, and the others, which were Ti's and those of the narrow-gap Bi₂O₂Se, were up to 0.8 below them."}, "notes": ["The hole leaves the supercell charged. The screening part includes a correction of +0.45 eV for its periodic images, with the electrons' permittivity of 4.4 to 5.0 that our DFT code gives in r²SCAN.", "Counted from the valence band's top, as the known error's measurements of such crystals are too, a shift tells as much of that top as of the atom's charge. Counted from the Fermi level, as most spectra are, the line would lie higher by up to that top's real distance from the conduction band. The top is r²SCAN's, whose error differs between kinds of state, so a small shift between two crystals with unlike tops may be the functional's.", "The sites of O are numbered as the structure lists them, and a value without a site is the mean over its atoms.", "A positive shift is a higher binding energy than the reference's. The initial-state part is from the level's depth in the ground state, and the screening part is positive where the hole is screened less well than in the reference. Satellites, vibrations and surfaces are left out.", "The level's depth is from the crystal's own cell, and the screening part from two runs of the supercell with the same settings, with the hole and without. There the hole's atom is a species of its own, and the others may have softer PAW files.", "The reference was calculated at its measured structure.", "The remaining notes are on the crystal's structure and ground state.", "In a wide-gap oxide of Ti, V, Nb, Ta, Mo or W, the gap in r²SCAN is typically 0 to 15% below the measured edge of absorption, by our tests."], "structure": {"cell": {"a": 3.728, "b": 9.724, "c": 10.015}, "sites": [["Mg", "4c", 0, 0.196, 0.25], ["Ti", "8f", 0, 0.1328, 0.5672], ["O", "4c", 0, 0.7833, 0.25], ["O", "8f", 0, 0.0465, 0.113], ["O", "8f", 0, 0.3137, 0.0623]], "relaxed_in": "r²SCAN", "starting_structure": "a calculated one from the Materials Project"}, "values": {"binding_energy_from_the_valence_band_top_eV": 527.63, "binding_energy_shift_eV": -2.37, "initial_state_part_eV": -3.76, "screening_part_eV": 1.39, "binding_energy_from_the_valence_band_top_by_site_eV": {"O1": 527.59, "O2": 527.6, "O3": 527.68}, "binding_energy_shift_by_site_eV": {"O1": -2.41, "O2": -2.4, "O3": -2.32}, "initial_state_part_by_site_eV": {"O1": -3.95, "O2": -3.75, "O3": -3.67}, "screening_part_by_site_eV": {"O1": 1.54, "O2": 1.35, "O3": 1.35}, "counted_from": "the valence band's top", "reference_counted_from": "the Fermi level"}, "ground_state": {"method": "r²SCAN", "program": "our DFT code", "energy_above_hull_meV_per_atom": 0, "magnetic_order": "none"}, "run_times": {"this_property": ["Our DFT code, r²SCAN DFPT permittivity and Born charges with their ground state (16 atoms, 48 k-points, 256-point k-mesh for the field's response in a reduced basis): 2.3 min on 16 vCPUs (AMD EPYC).", "pydefect, image-charge correction: 2 s on 4 vCPUs (AMD EPYC).", "Its runs, timed or not, include those on its reference."]}}